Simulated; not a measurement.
{"material": "amorphous Al₇₁Na₂₉ oxide", "nominal_atomic_percent": {"Al": 32.13, "Na": 13.12, "O": 54.75}, "how_its_cells_were_made": "The learned potential PET-MAD-S 1.6 cooled 6 melts of about 100 atoms (starting temperature 3100 to 3800 K) at 69 to 84 K/ps, with its pressure corrected to DFT's, to 45% of their starting temperature, and then to 300 K in a few ps. VASP, in r²SCAN+rVV10 without spin, then relaxed each glass's atoms and volume at 0 K. Springs kept the hot anions from pairing. So fast a quench leaves more disorder than a real glass has, and the composition may really crystallise or unmix.", "cell": "Number 2 of 6. One cell's values scatter about the glass's.", "atoms_in_the_cell": {"Al": 31, "Na": 13, "O": 53}, "structure": {"method": "A learned potential's quench, last relaxed in r²SCAN+rVV10 by our DFT code.", "cubic_cell_side_angstrom": 10.7, "positions_angstrom": {"Al": [[4.89, 7.77, 5.92], [10.01, 3.04, 5.06], [1.0, 3.28, 7.84], [3.55, 9.63, 7.41], [1.07, 9.06, 3.68], [9.5, 1.09, 6.94], [8.41, 3.16, 0.05], [7.65, 2.43, 2.97], [7.78, 7.09, 2.03], [10.11, 9.4, 9.18], [8.12, 0.52, 9.34], [2.13, 3.86, 5.12], [7.0, 8.5, 10.49], [0.18, 6.37, 4.7], [9.13, 10.67, 4.49], [4.46, 2.62, 3.73], [0.67, 4.4, 10.17], [0.43, 9.02, 6.57], [8.97, 5.24, 3.8], [0.15, 1.15, 10.27], [4.03, 2.22, 6.75], [6.7, 10.0, 2.61], [0.15, 6.94, 1.64], [3.3, 5.81, 3.82], [4.49, 7.8, 9.11], [6.67, 2.45, 8.33], [4.03, 10.46, 4.45], [7.71, 8.01, 4.81], [2.66, 2.37, 0.78], [2.78, 5.75, 0.58], [4.53, 0.5, 9.36]], "Na": [[1.36, 1.1, 3.06], [1.56, 0.87, 5.85], [2.37, 9.57, 0.69], [5.8, 4.92, 1.76], [9.59, 5.85, 7.48], [0.23, 3.6, 2.21], [6.02, 5.07, 4.99], [5.55, 1.4, 1.13], [6.63, 1.0, 5.46], [6.54, 5.66, 9.51], [9.45, 9.98, 1.44], [1.77, 6.89, 8.5], [7.46, 8.88, 7.44]], "O": [[10.52, 5.78, 2.99], [0.77, 8.02, 5.14], [7.26, 2.99, 1.35], [3.94, 0.76, 7.7], [3.58, 2.38, 2.28], [1.06, 1.67, 1.04], [7.49, 5.68, 3.05], [2.48, 3.16, 6.77], [0.97, 2.8, 4.4], [9.96, 4.83, 5.39], [7.48, 3.63, 9.3], [6.17, 2.82, 3.86], [10.42, 10.15, 3.42], [6.21, 7.92, 9.03], [3.92, 7.72, 7.44], [3.98, 1.5, 5.09], [4.0, 9.51, 9.25], [3.5, 5.71, 2.13], [10.38, 8.17, 7.95], [9.93, 0.36, 8.53], [1.8, 5.57, 4.81], [3.66, 6.63, 10.05], [10.27, 10.44, 6.02], [4.34, 6.89, 4.59], [7.85, 1.28, 7.66], [0.73, 4.9, 8.44], [3.67, 1.32, 10.54], [7.91, 9.68, 5.31], [3.77, 4.11, 4.45], [0.86, 2.5, 9.35], [2.35, 4.04, 0.2], [6.8, 6.95, 0.63], [10.5, 2.57, 6.81], [6.25, 1.03, 9.45], [7.22, 8.38, 3.13], [1.87, 9.69, 7.19], [9.02, 3.44, 3.52], [7.92, 0.6, 3.03], [4.58, 9.55, 5.88], [9.1, 6.96, 4.74], [8.33, 9.43, 9.59], [1.33, 8.05, 2.3], [2.41, 10.12, 4.04], [0.37, 10.03, 10.48], [9.02, 1.46, 10.57], [6.58, 7.34, 5.98], [8.91, 1.61, 5.24], [1.03, 6.13, 0.3], [6.61, 9.82, 0.88], [9.29, 7.64, 1.34], [5.23, 10.62, 3.25], [9.85, 4.12, 0.26], [5.5, 3.0, 7.18]]}}, "density": {"method": "The volume that VASP's r²SCAN+rVV10 gave after the learned potential's quench.", "known_error": "It was 4% from the measured density (root mean square) in 45 oxide glasses and dense films.", "g_per_cm3": 2.69}, "thermal_conductivity": {"method": "Calculated by the harmonic theory of Allen and Feldman, in r²SCAN+rVV10 without spin, by our plane-wave PAW DFT code. That relaxed the cell's atoms again at its volume, to 0.003 eV/Å, and found its force constants by perturbation theory, at 500 eV and Γ. They were interpolated to 4×4×4 wavevectors, with the long-ranged forces of the Born charges. A mode's diffusivity sums its couplings to the others by the heat flux, and we gave that sum's delta function a Gaussian's standard deviation of 1.3 meV, which is four spacings of the lower half of the modes. The modes have Bose–Einstein statistics, and the structure is frozen at every temperature. Anharmonicity, the long free paths of sound waves, any electrons' heat and a film's interfaces are left out.", "known_error": "It usually reads low, and it failed its check on films. For about 55 bulk oxide glasses at room temperature, it gave a median 0.8 of the measured value, and 0.65 to 1.1 for eight in ten. About a quarter of those were measured as diffusivities, which we multiplied by our own heat capacities. For 19 oxide and nitride films the median was 0.8 too, but that range was 0.5 to 1.6, and it predicted the changes between one laboratory's films no better than assuming none. In–Zn and In–Ga–Zn oxides read 0.45 to 0.75, and no oxide of Hf or Zr could be checked. Other temperatures are nearly unchecked, and the cold values can be much lower still, as Si₃N₄'s was at 100 K.", "at_300_k_w_per_m_k": 1.11, "along_x_y_and_z_at_300_k_w_per_m_k": [1.13, 1.06, 1.14], "by_temperature_w_per_m_k": {"100 K": 0.505, "150 K": 0.739, "200 K": 0.905, "250 K": 1.02, "300 K": 1.11, "400 K": 1.22, "500 K": 1.28, "600 K": 1.32}}, "dielectric_response": {"method": "Perturbation theory in r²SCAN+rVV10 by our DFT code, on a shifted 2×2×2 mesh, with the ions' part from the harmonic modes at Γ. One soft mode can dominate that part in a cell.", "known_error": "These weren't themselves checked against measurements. In 356 oxide cells both constants were a median 2% above those of a method in VASP, whose static constant erred by about 25% against measured oxides. That one was 1.6 to 1.8 times too high for five of nine films with much La or Zr, and only 0.4 to 0.6 of the four highest measured constants, those of Nb₂O₅, SrTa₂O₆, LaLuO₃ and a bismuth borate.", "electronic_dielectric_constant": 2.5, "static_dielectric_constant": 7.4, "mean_born_charges_e": {"Al": 2.53, "Na": 1.07, "O": -1.74}}, "run_times": ["r²SCAN+rVV10 relaxation, perturbation theory with a field and Allen–Feldman sums in our DFT code (97 atoms): 344 s on 16 vCPUs (AMD EPYC)."]}